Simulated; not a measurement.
{"formula": "SrCaF4", "space_group": "R-3m", "property": "refractive index and optical absorption", "method": {"name": "r²SCAN by independent particles, moved to HSE06's gap, without excitons, local fields, phonons or spin–orbit coupling", "program": "dft", "known_error": "In our tests on 54 crystals with direct gaps over 1.2 eV, it missed the refractive index measured below the gap by 3% on average, while Abbe numbers were about a quarter too high, and absorption near the edge was often only half the measured."}, "notes": ["The onsets rest on HSE06's gap, which is too narrow in such halides, and leave out excitons, which lower a real edge and so take back part of that error. In our tests on five, that gap lay from 1.5 eV under the measured edge of absorption to 0.3 above it.", "The remaining notes are on the crystal's structure and ground state.", "The gap of a halide in r²SCAN is typically 25 to 35% too narrow, by our tests."], "values": {"refractive_index_at_long_wavelengths": 1.46, "electronic_permittivity": 2.14, "refractive_index_at_589_nm": 1.47, "birefringence_at_long_wavelengths": 0.001, "birefringence_at_589_nm": 0.001, "abbe_number": 110, "onset_of_direct_absorption_at_1_per_μm_eV": 9.26, "onset_above_band_gap_eV": 0.22, "onset_of_direct_absorption_at_10_per_μm_eV": 9.98, "direct_absorption_at_589_nm_per_μm": 0, "efficiency_of_an_ideal_solar_cell_0.5_μm_thick_by_direct_absorption_percent": 0.0}, "structure": {"cell": {"a": 3.979, "c": 19.408}, "sites": [["Sr", "3a", 0, 0, 0], ["Ca", "3b", 0, 0, 0.5], ["F", "6c", 0, 0, 0.1292], ["F", "6c", 0, 0, 0.3794]], "relaxed_in": "r²SCAN", "starting_structure": "a calculated one from the Alexandria database"}, "ground_state": {"method": "r²SCAN", "program": "dft", "energy_above_hull_meV_per_atom": 15, "magnetic_order": "none"}, "notes_on_the_results": {"notes": ["Every transition is moved up by 1.42 eV, which makes the least direct gap 9.24 eV, as in HSE06. The band gap in HSE06 is 9.04 eV, and without phonons nothing is absorbed between the two.", "The transition across r²SCAN's least direct gap, at Γ, is allowed: its Kane energy 2|p|²/m is 3.78 eV, as a mean over polarisations (5.7 across c and 0.00 along c). That is summed over the 2 transitions within about 0.03 eV of the lowest. Another strong transition lies only 0.04 eV higher, and isn't counted.", "The polarisations' onsets lie close together: their spread, from where one reaches 1 per μm to where all do, is 0.04 eV.", "Up to 16 eV, the mean ε₂, smoothed, has 5 peaks, of which the lowest in energy and the most prominent are 0.70 at 10.8 eV, 4.1 at 12.5 eV, 2.7 at 13.4 eV and 3.0 at 14.4 eV."]}, "run_times": {"this_property": ["HSE06 single point with band energies (6 atoms, 64 k-points, bands at 3 k-points): 8 s on 16 vCPUs (AMD EPYC).", "r²SCAN single point with independent-particle optics, 2 runs (6 atoms, 196 k-points): 7 s (1 k-point for the optics, 26 empty bands) and 2.5 min (34 empty bands) on 4 vCPUs (AMD EPYC).", "Together these used 13 vCPU-minutes."]}}